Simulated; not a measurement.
{"formula": "Ag6AlF8", "space_group": "P-3m1", "property": "plasma frequency and Fermi velocity", "method": {"name": "r²SCAN", "program": "The DFT code and BoltzTraP2 26.3.1", "known_error": "In our tests on 28 metals, its plasma frequencies missed the measured ones by 13% in the median and were mostly too high, most of all in the magnets Fe and FeSn, at 1.7 and 2.6 times the measured."}, "notes": ["BoltzTraP2 interpolated the bands from 119 irreducible k-points. The sums over the Fermi surface are at 300 K, without spin–orbit coupling. The plasma frequency is Drude's, unscreened. All electrons are taken to have one mean free path λ, which isn't calculated. Correlations that make electrons heavier are left out."], "structure": {"cell": {"a": 6.694, "c": 5.797}, "sites": [["Ag", "6i", 0.4757, 0.5243, 0.238], ["Al", "1a", 0, 0, 0], ["F", "2d", "1/3", "2/3", 0.5472], ["F", "6i", 0.1275, 0.8725, 0.8204]], "relaxed_in": "r²SCAN", "starting_structure": "a calculated one from the Alexandria database"}, "values": {"plasma_frequency_eV": 2.36, "rms_fermi_velocity_1e5_m_per_s": 5.95, "resistivity_times_mean_free_path_1e-16_ohm_m2": 52.5, "lowest_plasma_frequency_eV": 1.54, "highest_plasma_frequency_eV": 2.68, "resistivity_times_mean_free_path_along_best_axis_1e-16_ohm_m2": 40.7, "resistivity_times_mean_free_path_along_worst_axis_1e-16_ohm_m2": 126}, "ground_state": {"method": "r²SCAN", "program": "dft", "energy_above_hull_meV_per_atom": 119, "magnetic_order": "none"}, "notes_on_the_results": {"notes": ["The plasma frequency is 2.68 eV in the ab plane and 1.54 along c, with a root mean square of 2.36. On their own k-mesh, these sums have 0.090 states per eV and atom at the Fermi level.", "The resistivity times λ is 40.7 × 10⁻¹⁶ Ω m² in the ab plane and 126 along c, with a harmonic mean of 52.5.", "The remaining notes are on the crystal's structure and ground state.", "The ground state's Fermi level lies about 1.3 eV above a gap of about 0.4 eV, with 1 electron between them for every 15 atoms."]}, "run_times": {"this_property": ["r²SCAN single point with band energies, 3 runs (15 atoms, 243 k-points): from 8 s (bands at 119 k-points) to 33 s (bands at 320 k-points) on 16 vCPUs, summing to 51 s.", "BoltzTraP2, band interpolation and Boltzmann transport, 2 runs (15 atoms, 2 bands): 2 s (51 irreducible k-points) and 2 s (119 irreducible k-points) on 4 vCPUs (Intel Xeon).", "Together these used 14 vCPU-minutes."]}}